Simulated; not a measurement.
{"formula": "C6H18Br4N2Po", "space_group": "Cc", "property": "relaxed structure and formation energy", "method": {"name": "r²SCAN+rVV10", "program": "dft", "known_error": "On molecular and organic crystals with hydrogen in our tests, none with a Hubbard U, it put 14 formation energies 0.1 eV per atom below their measured enthalpies, and made volumes 5% too small, on average."}, "notes": ["DFT took every step of the relaxation. No distortion of lower symmetry was looked for, except any that an order of spins or orbitals brings, so the crystal may be unstable against one.", "The values with spin–orbit coupling rest on a further run, with no atom moved. All the others leave it out.", "The hull is built from a list of measured and predicted phases of these elements, in the same method. Most of those were relaxed by a learned potential and then loosely by DFT, which in a few left the potential's cell as it was.", "Without spin–orbit coupling, which lowers free atoms of Tl, Pb, Bi and Po, the cohesive energy is too high.", "The density takes Po's mass number as 209.", "The formation energy leaves out zero-point energy, which matters with so much hydrogen, and in our tests those of compounds rich in N–H bonds lay 0.06 to 0.19 eV per atom below their measured enthalpies.", "The cohesive energy is relative to free atoms, and not to free molecules.", "An organic compound can lie far above the hull and still keep, since its bonds change only over high barriers.", "The groups are judged by their atoms' distances, and leave out bonds to metals.", "A label such as N1 counts that element's sites, in the structure's order.", "Another structure of this formula may hold other molecules, as an isomer does, and then isn't a form of the same compound.", "Nearly all the compounds of Po from which the hull is built are copies of like elements' compounds, so a missing competing phase is likelier than usual.", "Polonium has no stable isotope, so this crystal is radioactive.", "In a crystal of molecules, the gap in r²SCAN+rVV10 was typically 35 to 45% narrower than by G₀W₀ in our tests."], "caution": "Some of these results are doubtful; see the notes after them.", "values": {"formation_energy_eV_per_atom": -0.318, "energy_above_hull_meV_per_atom": 60, "cohesive_energy_eV_per_atom": 3.75, "band_gap_eV": 2.21, "gap_is_direct": true, "least_direct_gap_eV": 2.21, "density_g_per_cm3": 2.81, "volume_Å3_per_atom": 12.34, "magnetic_order": "none", "formation_energy_with_spin_orbit_eV_per_atom": -0.321, "band_gap_with_spin_orbit_eV": 2.31, "least_direct_gap_with_spin_orbit_eV": 2.33, "covalent_groups_of_non_metals_per_formula_unit": {"C6H18N2": 1}, "dimensions_of_bonding": 0, "is_polar": true, "nearest_neighbours_Å": {"N–H": 1.03, "H–C": 1.09, "H–Br": 2.3, "Po–Br": 2.8}, "neighbours": {"N1 and N2": "3 H at 1.03 Å and 1 C at 1.49 to 1.50 Å", "H1, H17 and H18": "1 N at 1.03 Å, facing 1 Br at 2.30 to 2.47 Å (N–H···Br 155 to 162°)", "H2 and H4": "1 N at 1.03 Å, facing 1 Br at 3.07 to 3.08 Å (N–H···Br 121 to 152°, beyond van der Waals contact)", "H3": "1 N at 1.03 Å, facing 1 Br at 2.63 Å (N–H···Br 134°)", "H5, H6, H7, H8, H9, H10, H11, H12, H13, H14, H15 and H16": "1 C at 1.09 to 1.10 Å", "C1 and C6": "2 H at 1.09 Å (108 to 109° apart), 1 N at 1.49 to 1.50 Å and 1 C at 1.51 to 1.52 Å (N–C–C 110 to 111°)", "C2 and C3": "2 H at 1.09 to 1.10 Å (106 to 107° apart) and 2 C at 1.51 to 1.53 Å (C–C–C 111 to 113°)", "C4": "3 H at 1.09 Å and 1 C at 1.53 Å", "C5": "1 H at 1.10 Å and 3 C (1 at 1.52 and 2 at 1.53 Å)", "Po": "4 Br at 2.80 to 2.85 Å [PoBr₄ square, angles 84 to 95°]", "Br1": "2 H at 2.73 and 2.74 Å (bonded to other atoms) and 1 Po at 2.81 Å", "Br2 and Br3": "1 H at 2.47 to 2.63 Å (bonded to another atom) and 1 Po at 2.80 to 2.84 Å", "Br4": "1 H at 2.30 Å (bonded to another atom) and 1 Po at 2.85 Å"}, "lowest_mixture_of_other_formulas": [{"formula": "CH4", "space_group": "I-43m", "share_of_atoms": 0.403, "formation_energy_eV_per_atom": -0.258, "structure_is_from": "the Materials Project"}, {"formula": "NH4Br", "space_group": "P-43m", "share_of_atoms": 0.387, "formation_energy_eV_per_atom": -0.6, "structure_is_from": "the Materials Project"}, {"formula": "C", "share_of_atoms": 0.113}, {"formula": "PoBr4", "space_group": "Pnnm", "share_of_atoms": 0.069, "formation_energy_eV_per_atom": -0.515, "structure_is_by_analogy": true}, {"formula": "Po2Br", "space_group": "Pnma", "share_of_atoms": 0.028, "formation_energy_eV_per_atom": -0.253, "structure_is_by_analogy": true}], "energy_above_that_mixture_meV_per_atom": 60}, "structure": {"cell": {"a": 22.585, "b": 6.923, "c": 10.439, "beta": 110.36}, "sites": [["N", "4a", 0, 0.1511, 0], ["N", "4a", 0.1984, 0.2254, 0.9231], ["H", "4a", 0.0467, 0.1912, 1.0423], ["H", "4a", 0.1712, 0.1373, -0.0407], ["H", "4a", 0.1816, 0.2138, 0.8182], ["H", "4a", 0.1911, 0.3651, -0.0531], ["H", "4a", 0.2686, 0.0155, -0.0351], ["H", "4a", 0.2621, 0.1585, 0.1833], ["H", "4a", 0.2909, 0.2472, 0.9242], ["H", "4a", 0.2895, 0.3788, 0.1421], ["H", "4a", 0.3086, 0.324, 0.3826], ["H", "4a", 0.3616, 0.0023, 0.2295], ["H", "4a", 0.3577, 0.1355, 0.4762], ["H", "4a", 0.3876, 0.171, 0.1353], ["H", "4a", 0.3789, 0.378, 0.5174], ["H", "4a", 0.3958, 0.4248, 0.2975], ["H", "4a", 0.4632, 0.0697, 0.4549], ["H", "4a", 0.4838, 0.1828, 0.3244], ["H", "4a", 0.4853, 0.3639, 0.5827], ["H", "4a", 0.4979, 0.4815, 0.4539], ["C", "4a", 0.2667, 0.1701, -0.0171], ["C", "4a", 0.2925, 0.2219, 0.1328], ["C", "4a", 0.3605, 0.1561, 0.2039], ["C", "4a", 0.3576, 0.2789, 0.4322], ["C", "4a", 0.3934, 0.2764, 0.3323], ["C", "4a", 0.461, 0.2049, 0.3997], ["Po", "4a", 0.1047, 0.2607, 0.4501], ["Br", "4a", 0.0578, 0.2776, 0.666], ["Br", "4a", 0.1498, 0.2302, 0.2285], ["Br", "4a", 0.2304, 0.2733, 0.6263], ["Br", "4a", 0.4748, 0.2675, 0.7841]], "relaxed_in": "r²SCAN+rVV10", "before_relaxation": {"source": "a guess, made by putting other elements into another crystal's structure, with its cell estimated from like compounds, by learned potentials and a fit to DFT's volumes", "space_group": "Cc", "cell": {"a": 24.871, "b": 7.975, "c": 8.318, "beta": 98.74}, "sites": [["N", "4a", 0, 0.2093, 0], ["N", "4a", 0.2255, 0.273, 0.9815], ["H", "4a", 0.0383, 0.2529, 0.9923], ["H", "4a", 0.1965, 0.2194, 0.0416], ["H", "4a", 0.2129, 0.2637, 0.8579], ["H", "4a", 0.2269, 0.4, 0.0084], ["H", "4a", 0.2735, 0.0582, 0.0349], ["H", "4a", 0.2851, 0.2439, 0.2832], ["H", "4a", 0.303, 0.2167, 0.9275], ["H", "4a", 0.3131, 0.4006, 0.1742], ["H", "4a", 0.3384, 0.338, 0.5097], ["H", "4a", 0.3622, 0.0552, 0.2629], ["H", "4a", 0.3736, 0.1515, 0.5693], ["H", "4a", 0.3866, 0.1884, 0.1218], ["H", "4a", 0.4042, 0.3467, 0.623], ["H", "4a", 0.4077, 0.4076, 0.3298], ["H", "4a", 0.4569, 0.0676, 0.4395], ["H", "4a", 0.4735, 0.1833, 0.2734], ["H", "4a", 0.4944, 0.2848, 0.6207], ["H", "4a", 0.4988, 0.4167, 0.4677], ["C", "4a", 0.2802, 0.1932, 0.0277], ["C", "4a", 0.3096, 0.2646, 0.1865], ["C", "4a", 0.366, 0.1872, 0.2294], ["C", "4a", 0.3784, 0.2794, 0.5259], ["C", "4a", 0.4025, 0.2775, 0.368], ["C", "4a", 0.4582, 0.1936, 0.3891], ["Po", "4a", 0.1115, 0.254, 0.4878], ["Br", "4a", 0.0959, 0.4209, 0.8058], ["Br", "4a", 0.132, 0.073, 0.1825], ["Br", "4a", 0.2308, 0.315, 0.5815], ["Br", "4a", 0.4897, 0.3029, 0.907]]}}, "notes_on_the_results": {"notes": ["The crystal's relaxation moved far from the starting structure.", "The strongest bonds, judged by their lengths, form separate C₆H₁₈N₂ and PoBr₄ groups, and the shortest contact between those is H–H at 2.23 Å. That joins two of one kind of part, and not parts of different kinds. Between atoms other than H it is N–Br at 3.26 Å.", "Started from a learned potential's guess instead, DFT ends with 62 of the 62 atoms over 0.15 Å from the places that are given, by up to 1.91 Å for H, in a cell that is strained by up to 7%. That is 95 meV lower for all 62 atoms together, though on another k-mesh.", "The formation energy is relative to N₂ molecules, H₂ molecules, graphite, simple cubic Po and solid Br₂.", "Another structure of this formula, one built by analogy with a form of N₂H₁₈PbC₆Br₄, in space group Cc too, lies 2 meV per atom below the crystal, which counts as a tie, and its volume is about 6% larger.", "No moments survive from a start with parallel spins.", "The band gap is direct, at Γ."]}, "run_times": {"relaxation_and_ground_state": ["The learned potential PET-MAD, first guess at the structure, which DFT may not use (62 atoms): 48 s on 4 vCPUs (AMD EPYC).", "r²SCAN+rVV10 single point, 3 runs (62 atoms): from 32 s (9 k-points) to 2.6 min (15 k-points, spin-polarised) on 16 vCPUs (Intel Xeon), summing to 5.4 min.", "r²SCAN+rVV10 relaxation, unconverged, 3 runs (62 atoms): from 21 min (16 k-points, 30 steps) to 30 min (36 k-points, 40 steps) on 16 vCPUs (Intel Xeon), summing to 71 min.", "r²SCAN+rVV10 relaxation, 7 runs (62 atoms): from 61 s (16 k-points, 2 steps) to 55 min (25 k-points, spin-polarised, 38 steps) on 16 vCPUs (Intel Xeon), summing to 2.1 h.", "r²SCAN+rVV10 relaxation (62 atoms, 25 k-points, spin-polarised, 24 steps): 31 min on 32 vCPUs (Intel Xeon).", "r²SCAN+rVV10 relaxation, with its SCF unconverged (62 atoms, 25 k-points, spin-polarised, 2 steps): 13 min on 16 vCPUs (Intel Xeon).", "r²SCAN+rVV10 single point with band energies, 2 runs (62 atoms, 16 k-points): 39 s (bands at 12 k-points) and 64 s (bands at 49 k-points) on 16 vCPUs (Intel Xeon).", "r²SCAN+rVV10+SOC single point with band energies (62 atoms, 9 k-points, bands at 10 k-points): 3.7 min on 16 vCPUs (Intel Xeon).", "Together these used 76 vCPU-hours."]}}